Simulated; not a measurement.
{"formula": "MnBO3", "space_group": "C2/c", "property": "quasiparticle band gap", "method": {"name": "G₀W₀ from HSE06, without phonons or spin–orbit coupling, but for the values that name the coupling", "program": "VASP 6.6.1", "known_error": "In our tests on 15 magnetic insulators of 3d metals, G₀W₀ from HSE06 was within 0.45 eV of the measured gap, mostly an optical one, in five of divalent manganese, and 0.8 to 1.8 eV too wide in the others, but in one more, which r²SCAN leaves nearly without a gap, it was 1.1 eV too narrow."}, "notes": ["The d orbitals of Mn are filled as in the ground state, but neither HSE06 nor G₀W₀ has a U.", "The least direct gap is taken within one spin.", "HSE06 can hold up moments and open a false gap in a compound that is really a metal, as many with one d electron or a mixed valence are.", "Excitations within a partly filled d shell can absorb light far below this gap.", "VASP gives the quasiparticle levels, in the ground state's magnetic order, and our own scripts extrapolate them in k-points and basis and interpolate them between k-points.", "Coordinates of k are in the reciprocal axes of the conventional cell.", "The remaining notes are on the crystal's structure and ground state.", "r²SCAN+U can choose the wrong magnetic order, or give one to a crystal that really has none."], "values": {"band_gap_eV": 2.87, "gap_type": "indirect", "valence_top_at": "zone-boundary point k = (1, 0, 0)", "conduction_bottom_at": "near k = (0, 0.63, 0)", "least_direct_gap_eV": 3.0, "least_direct_gap_at": "near k = (0, 0.69, 0)", "numerical_error_eV": 0.13, "band_gap_with_spin_orbit_eV": 2.87, "band_gap_in_HSE06_eV": 1.93, "distance_between_the_two_spins'_valence_tops_eV": 1.46, "distance_between_the_two_spins'_conduction_bottoms_eV": 1.93, "quasiparticle_weight_at_valence_top": 0.77, "quasiparticle_weight_at_conduction_bottom": 0.74}, "structure": {"cell": {"a": 8.234, "b": 4.543, "c": 5.825, "beta": 122.88}, "sites": [["Mn", "4c", 0.25, 0.25, 0], ["B", "4e", 0, 0.2352, 0.25], ["O", "4e", 0, 0.5404, 0.25], ["O", "8f", 0.1507, 0.0871, 0.2653]], "relaxed_in": "r²SCAN+U (U = 1.7 eV on Mn)", "starting_structure": "a calculated one from the Materials Project"}, "ground_state": {"method": "r²SCAN+U", "program": "our DFT code", "energy_above_hull_meV_per_atom": 0, "band_gap_eV": 0.5, "magnetic_order": "ferromagnetic"}, "notes_on_the_results": {"notes": ["Both edges belong to the majority spin.", "The valence top of the majority spin lies 1.46 eV above the other spin's, and the conduction bottom of the majority spin lies 1.93 eV below the other spin's. The two bottoms lie 2.27 eV apart in r²SCAN+U and 1.87 eV apart in HSE06.", "By their charge within the atoms' spheres, at the nearest k-points that were calculated, the states at the top are 52% O p and 35% Mn d, and those at the bottom 68% Mn d and 16% O p. Those at the other spin's bottom are 81% Mn d. In these runs HSE06's own gap is 1.93 eV. The electrons' permittivity ε∞, in the RPA on HSE06's orbitals, is 3.8 on the finest mesh. The quasiparticles' weights Z are 0.77 at the top and 0.74 at the bottom.", "Convergence: meshes of 8 and 16 k-points, with the screening and the empty bands cut off at 100 eV, put the two edge states 2.80 eV apart. Extrapolating the mesh changes that by −0.02 eV, and extrapolating the basis by +0.09 eV. These steps are numerical, and only their sum is G₀W₀'s gap. The basis's effect was found by G₀W₀ from r²SCAN+U on a coarse mesh, with cutoffs of up to 400 eV, and carried to these states by a fit on their orbitals. The gap's numerical error is about ±0.13 eV, mostly from the basis. The error of the conduction bottoms' distance is about ±0.12 eV.", "With spin–orbit coupling and the spins along c, the gap is 2.87 eV and the two spins' conduction bottoms lie 1.92 eV apart. The shifts are those of like states in self-consistent r²SCAN+U, at the edges' k-points and others near them in energy. That run has a U of 4 eV, starts from the collinear filling of the d orbitals, and tries no other.", "The remaining notes are on the crystal's structure and ground state.", "The gap depends on the magnetic order: on the k-points of the final runs in r²SCAN+U, an order with opposed spins at +7.6 meV per Mn has a gap about 0.5 eV wider than the given order's."]}, "run_times": {"this_property": ["Our DFT code, r²SCAN+U single point with band energies (10 atoms, 448 k-points, bands at 3 k-points, spin-polarised): 13 s on 4 vCPUs (Intel Xeon 6975P-C)."]}}